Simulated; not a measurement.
{"formula": "MgHf3", "space_group": "I4/mmm", "property": "plasma frequency and Fermi velocity", "method": {"name": "r²SCAN", "program": "The DFT code and BoltzTraP2 26.3.1", "known_error": "In our tests on 28 metals, its plasma frequencies missed the measured ones by 13% in the median and were mostly too high, most of all in the magnets Fe and FeSn, at 1.7 and 2.6 times the measured."}, "notes": ["BoltzTraP2 interpolated the bands from 3848 irreducible k-points. The sums over the Fermi surface are at 300 K, without spin–orbit coupling. The plasma frequency is Drude's, unscreened. All electrons are taken to have one mean free path λ, which isn't calculated. Correlations that make electrons heavier are left out."], "values": {"plasma_frequency_eV": 2.32, "rms_fermi_velocity_1e5_m_per_s": 2.89, "resistivity_times_mean_free_path_1e-16_ohm_m2": 28.8, "lowest_plasma_frequency_eV": 2.31, "highest_plasma_frequency_eV": 2.36, "resistivity_times_mean_free_path_along_best_axis_1e-16_ohm_m2": 28.1, "resistivity_times_mean_free_path_along_worst_axis_1e-16_ohm_m2": 30.4}, "structure": {"cell": {"a": 4.388, "c": 8.992}, "sites": [["Mg", "2a", 0, 0, 0], ["Hf", "2b", 0, 0, 0.5], ["Hf", "4d", 0, 0.5, 0.25]], "relaxed_in": "r²SCAN", "starting_structure": "a calculated one from the Materials Project"}, "ground_state": {"method": "r²SCAN", "program": "dft", "energy_above_hull_meV_per_atom": 102, "magnetic_order": "none"}, "notes_on_the_results": {"notes": ["The plasma frequency is 2.31 eV in the ab plane and 2.36 along c, with a root mean square of 2.32. On their own k-mesh, these sums have 0.54 states per eV and atom at the Fermi level.", "The resistivity times λ is 28.1 × 10⁻¹⁶ Ω m² in the ab plane and 30.4 along c, with a harmonic mean of 28.8."]}, "run_times": {"this_property": ["r²SCAN single point with band energies, 5 runs (4 atoms, 600 k-points): from 13 s (bands at 89 k-points) to 27 s (bands at 320 k-points) on 4 vCPUs (Intel Xeon), summing to 1.9 min.", "r²SCAN single point with band energies, 3 runs (4 atoms, 600 k-points): from 7 s (bands at 1,352 k-points) to 22 s (bands at 1,924 k-points) on 16 vCPUs, summing to 40 s.", "BoltzTraP2, band interpolation and Boltzmann transport, 3 runs (4 atoms, 4 bands): from 4 s (288 irreducible k-points) to 12 s (1,352 irreducible k-points) on 4 vCPUs (AMD EPYC), summing to 21 s.", "BoltzTraP2, band interpolation and Boltzmann transport (4 atoms, 4 bands, 3,848 irreducible k-points): 80 s on 32 vCPUs (AMD EPYC).", "Together these used 62 vCPU-minutes."]}}